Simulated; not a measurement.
{"step": "SiH3SiH2SiH2* → SiH2SiH2* + SiH3*", "face": "NbSi₂(10-12)", "about": "Part of a network of reactions for the thermal atomic layer deposition of NbSi2 on itself. The slab was cut from the crystal at rev-vdW-DF2's lattice (a = 4.810, c = 6.607 Å), and is 7.6 Å thick, with its lowest 52% of atoms held and Si outermost. In rev-vdW-DF2 it had the lowest surface energy, by only 1 to 3%, of 24 endings of 6 low-index faces that aren't polar, each in its smallest cell, at chemical potentials midway between those of the film's equilibria with its two neighbouring solids. In rev-vdW-DF2's tests of this slab with Cl, CO and an adatom, a finer k-mesh than the energies' moved an energy of adsorption by up to 0.006 eV (0.5%), a wider cell (where the site was the same) by 0.01 eV (1.0%), and more held layers by 0.03 eV (2.5%), where the percentages are of those energies' mean size.", "method": "Plane-wave PAW DFT in our DFT code. rev-vdW-DF2 made the structures and vibrations, from starts that learned potentials proposed, and r²SCAN+rVV10, optB88-vdW and RPBE are single points on those structures. optB88-vdW is close kin to rev-vdW-DF2, so their agreement shows little, and RPBE has no dispersion, so it binds large fragments too weakly. A star marks what is adsorbed. Each fragment is alone in its cell on a clean face, where a film that grows is crowded and rough. Energies are electronic, with no zero-point energy unless they say so. The slab is Nb27Si60, with its lowest 45 atoms held, in a cell of 1.53 nm² by 25 Å, with a dipole correction. Its k-mesh is 2×2 shifted for structures and 3×3 shifted for energies, which are extrapolated from a Gaussian smearing of 0.2 eV. Each energy had a search for lower electronic states. rev-vdW-DF2's also tested for a magnet, and the other methods have spin only where it found one. Wavenumbers are with the slab held still, so by the reduced mass the stretch of a bond to one of its atoms is too low, by up to about half where that atom is much the lighter. Reactants and products are each at their lowest found, and apart, from runs that aren't among those timed here. Atoms count as bonded within 1.22 times the sum of their covalent radii plus 0.1 Å, and hollows of different stacking aren't told apart.", "search": "The learned potential PET-MAD began 18 scans and 40 guesses with the bonds half made, and refined the lowest, which it also tried at 24 other places. Another learned potential climbed from 32 copies of the lowest tops. DFT tried 3 of the lowest paths, and a lower one may exist. Moves between sites and conformers are taken to be faster than the step. One calculator jumped between all these structures, which is the likely cause of any warning on its trajectory's energy.", "known_errors": ["Against 15 barriers of small molecules on Ru, Rh, Ir and NiAl, derived from measurements (three are those of functionals that match molecular beams, one of them RPBE), the mean absolute error was 0.41 eV (46% of the mean size) in rev-vdW-DF2, 0.50 (55%) in r²SCAN+rVV10, 0.35 (39%) in optB88-vdW and 0.16 (18%) in RPBE. On average rev-vdW-DF2 put the 7 from the gas 0.56 eV (77%) too low, the 5 splittings on the surface 0.29 eV (31%) too low and the 3 recombinations 0.28 eV (22%) too high. In rev-vdW-DF2, 29 differences between them of over 0.2 eV (0.87 on average) were 58% off, and 86% had the right sign. So rev-vdW-DF2 missed our pass mark (0.2 eV and 25%, with differences under 50% off and 85% right in sign). RPBE met it. Trends between faces are barely tested. No measured case had a halogen, a precursor or a large ligand, or was on Mo or a silicide.", "A random 162 steps were searched again on PET-MAD alone, about three times as hard and from another seed. In rev-vdW-DF2 its top was over 0.1 eV lower (about 14% of a typical barrier) in 24, and that much higher in 11. Only 10 of the lower ones were converged saddles that lead to the products, and those were at most 0.5 eV lower.", "As a test of the program alone, VASP made r²SCAN+rVV10 single points on the same structures for 1099 steps of smaller fragments without spin. Its barriers differed from our DFT code's by a mean 0.004 eV (0.6% of their mean size), and by at most 0.03."], "outcome": "The top is a saddle that was converged on DFT's forces, with a negative curvature along its mode. DFT relaxations from its two sides gave the structures before and after it. Those could stop at 0.05 eV/Å, so either may be a shelf and no true minimum.", "top_above_the_reactants_eV": {"rev-vdW-DF2": 0.23, "r²SCAN+rVV10": 0.27, "optB88-vdW": 0.4, "RPBE": 0.26, "range": "0.17 eV, 59% of their mean size (0.17 eV without RPBE)"}, "rates": {"about": "By transition-state theory, at kT/h over the highest in free energy of the top and the two sides, with no tunnelling, diffusion or count of equivalent paths. Where two fragments meet, a constant is per site, and is to be multiplied by both coverages. The adsorbate's atoms vibrate harmonically on a rigid slab, with imaginary modes and those under 50 cm⁻¹ raised to that, which understates the entropy of what is loosely bound.", "°C": [200, 300, 400], "forward": {"rev-vdW-DF2_zero_point_change_to_the_top_eV": -0.03, "rev-vdW-DF2_prefactor_over_the_top_at_300_°C_per_s": "4.3e+12", "log10_rate_constant_per_s": {"rev-vdW-DF2": [10.5, 10.9, 11.2], "r²SCAN+rVV10": [10.1, 10.6, 10.9], "optB88-vdW": [8.7, 9.4, 9.9], "RPBE": [10.2, 10.6, 10.9], "range": [1.8, 1.5, 1.3], "range_without_RPBE": [1.8, 1.5, 1.3]}}, "backward": {"rev-vdW-DF2_zero_point_change_to_the_top_eV": -0.04, "rev-vdW-DF2_prefactor_over_the_top_at_300_°C_per_s": "3.2e+12", "log10_rate_constant_per_s": {"rev-vdW-DF2": [1.7, 3.6, 4.9], "r²SCAN+rVV10": [1.0, 3.0, 4.4], "optB88-vdW": [0.5, 2.6, 4.0], "RPBE": [1.6, 3.5, 4.9], "range": [1.2, 1.0, 0.9], "range_without_RPBE": [1.2, 1.0, 0.9]}}}, "in_rev-vdW-DF2": {"apart": {"SiH3SiH2SiH2*": "Si to 1 Nb and 1 Si; H to 1 Nb (×3); Si to 2 Nb and 1 Si", "SiH2SiH2*": "Si to 1 Nb and 1 Si; Si to 2 Nb and 2 Si; H to 1 Nb", "SiH3*": "Si to 1 Nb and 1 Si; H to 1 Nb"}, "along_the_path": {"before": {"eV_against_the_top_on_the_structures_mesh": -0.1, "parting_Si4–Si7_Å": 2.39, "bonded": "Si to 2 Nb and 1 Si (×2); H to 1 Nb (×3)"}, "top": {"eV_against_the_top_on_the_structures_mesh": 0.0, "parting_Si4–Si7_Å": 2.66, "bonded": "Si to 2 Nb and 2 Si; H to 1 Nb (×3); Si to 1 Si; Si to 2 Nb and 1 Si"}, "after": {"eV_against_the_top_on_the_structures_mesh": -0.39, "parting_Si4–Si7_Å": 3.65, "bonded": "Si to 2 Nb and 1 Si; H to 1 Nb (×3); Si to 1 Si; Si to 2 Nb and 2 Si"}}, "at_the_top": {"bonds_to_the_slab_Å": {"Si1–Nb(s)": [2.69, 2.75], "Si1–Si(s)": [2.86, 2.91], "H3–Nb(s)": [1.95], "Si4–Si(s)": [2.51], "Si7–Si(s)": [2.49], "Si7–Nb(s)": [2.59, 2.63], "H9–Nb(s)": [1.94], "H10–Nb(s)": [1.89]}, "own_bonds_Å": {"Si1–H2": 1.51, "Si1–H3": 1.66, "Si1–Si4": 2.37, "Si4–H5": 1.5, "Si4–H6": 1.5, "Si4–Si7": 2.66, "Si7–H8": 1.49, "Si7–H9": 1.67, "Si7–H10": 1.76}, "bader_charge_e": -0.81, "bader_charges_e": {"Si1": 0.91, "Si4": 1.1, "Si7": 1.27}, "work_function_eV": {"clean": 4.98, "with_it": 4.67}, "d_band_centre_of_the_bonded_atoms_when_clean_eV": 0.62, "largest_move_of_a_slab_atom_Å": 0.12, "wavenumbers_cm-1": "58i 106 123 147 177 221 253 285 381 415 462 497 503 542 573 576 611 627 685 847 872 1227 1266 1327 1340 1456 2046 2079 2112 2125", "structure_Å": "Si1 0.00 0.00 1.18; H2 0.50 0.84 2.33; H3 1.30 -1.04 1.21; Si4 -1.25 -1.71 2.25; H5 -0.34 -2.35 3.26; H6 -2.51 -1.25 2.93; Si7 -2.91 -3.45 1.12; H8 -3.66 -3.68 2.39; H9 -1.85 -4.74 1.22; H10 -3.57 -1.86 0.74; Nb(s) -0.02 1.39 -1.12; Nb(s) 1.41 -1.45 -0.69; Si(s) -2.39 0.35 -0.43; Si(s) 2.39 0.99 -0.03; Si(s) -0.85 -2.67 -0.03; Nb(s) -3.26 -2.17 -1.11; Nb(s) -1.88 -5.06 -0.69"}}, "run_times": ["a search for a fragment's poses with the learned potential PET-MAD (97 atoms): 736 s on 16 vCPUs (AMD EPYC).", "a search for a step's saddles with the learned potential PET-MAD (97 atoms): 1,508 s on 16 vCPUs (AMD EPYC).", "rev-vdW-DF2 search for a saddle and its ends in our DFT code, with the learned potential PET-MAD choosing the steps, 2 runs (97 atoms): 489 to 1,351 s each on 16 vCPUs (AMD EPYC).", "rev-vdW-DF2 relaxation of a slab in our DFT code (87 atoms): 33 s on 16 vCPUs (AMD EPYC).", "rev-vdW-DF2 single point on a slab in our DFT code, with a search for lower electronic states, 3 runs (87 to 97 atoms): 16 to 311 s each on 16 vCPUs (AMD EPYC).", "r²SCAN+rVV10 single point on a slab in our DFT code, with a search for lower electronic states, 2 runs (87 to 97 atoms): 89 to 173 s each on 16 vCPUs (AMD EPYC).", "optB88-vdW single point on a slab in our DFT code, with a search for lower electronic states, 2 runs (87 to 97 atoms): 48 to 70 s each on 16 vCPUs (AMD EPYC).", "RPBE single point on a slab in our DFT code, with a search for lower electronic states, 2 runs (87 to 97 atoms): 24 to 66 s each on 16 vCPUs (AMD EPYC).", "searches for saddles and their ends with a learned potential, and not DFT (97 atoms): 10 s on one shared H100.", "rev-vdW-DF2 force constants of an adsorbate by finite differences in our DFT code, 2 runs (97 atoms): 539 to 596 s each on 16 vCPUs (AMD EPYC)."]}